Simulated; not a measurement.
{"formula": "Na4SnO3", "space_group": "Cc", "property": "Mössbauer parameters", "of": {"nucleus": "119Sn"}, "method": {"name": "r²SCAN", "program": "dft", "known_error": "In our tests its isomer shifts missed 27 measured ones by 0.12 mm/s on average, and its splittings were typically a quarter off, and too large for tin(II)."}, "notes": ["The parameters are for atoms at rest. Velocities are for the γ ray of 23.87 keV. The splitting has the sign of eQVzz, for the excited level's tabulated quadrupole moment Q of −132 mb (Stone, IAEA, INDC(NDS)-0833, 2021).", "The isomer shift is against CaSnO₃ or SnO₂, from the density at the nucleus by a straight line that is fitted to the measured shifts of 27 sites. How well it ranks similar crystals hasn't been tested.", "Spin–orbit coupling is left out, which can move the gradients at and beside Sn. In our tests it moved some heavy elements' by next to nothing, and Bi's in Bi₂Se₃ by over half.", "The remaining notes are on the crystal's structure and ground state.", "The gap in r²SCAN is typically 20 to 30% too narrow, by our tests."], "values": {"sites": {"Sn": {"isomer_shift_mm_per_s": 1.59, "quadrupole_splitting_mm_per_s": 1.43, "Vzz_1e21_V_per_m2": -17.1, "asymmetry": 0.18, "Vzz_axis": "at 59° to its shortest bond (to O)"}}}, "structure": {"cell": {"a": 5.785, "b": 16.627, "c": 5.852, "beta": 110.08}, "sites": [["Na", "4a", 0, 0.0338, 0], ["Na", "4a", 0.017, 0.4565, 0.0328], ["Na", "4a", 0.0184, 0.2467, 0.0049], ["Na", "4a", 0.4681, 0.3591, 0.0601], ["Sn", "4a", 0.0209, 0.3574, 0.5039], ["O", "4a", 0.222, 0.3396, 0.283], ["O", "4a", 0.2541, 0.4343, 0.7408], ["O", "4a", 0.2773, 0.0623, 0.7907]], "relaxed_in": "r²SCAN", "starting_structure": "a calculated one from the Materials Project"}, "ground_state": {"method": "r²SCAN", "program": "dft", "energy_above_hull_meV_per_atom": 0, "magnetic_order": "none"}, "notes_on_the_results": {"notes": ["By Löwdin's projections, Sn's valence shell holds 1.34 s and 1.98 p electrons, of which the p orbital along the axis of Vzz holds 0.92 electrons, and the two across it 0.53 each on average. These counts move charge from anions to cations, so they compare only between sites with like neighbours, and to about 0.03 electron. In our tests such counts followed large changes of a gradient, but not always those of about 10%. In a few test crystals an s electron was worth about +3.6 mm/s of shift, and a p electron −0.4."]}, "run_times": {"this_property": ["r²SCAN single point with electric field gradients (16 atoms, 162 k-points): 12 s on 16 vCPUs (AMD EPYC).", "r²SCAN single point (16 atoms, 162 k-points): 12 s on 16 vCPUs (AMD EPYC).", "Together these used 6.4 vCPU-minutes."]}}